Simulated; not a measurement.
{"formula": "CrF3", "space_group": "R-3c", "property": "Raman spectrum", "method": {"name": "harmonic modes at Γ, from force constants by displacements in r²SCAN+U, and Raman tensors by perturbation theory in PBEsol, with Placzek's formula for a powder's areas at 532 nm and 300 K, off resonance", "program": "The DFT code, with our own scripts for the modes, their symmetries and their areas", "known_error": "In our tests on 11 magnets with a gap, ten of them with a U, half of 62 measured Raman lines were met within 1.2%, and nine in ten within 3.8%."}, "notes": ["Strongest means of largest area. Widths aren't calculated, and a narrow line may stand taller.", "At third order the DFT code takes a magnet only in a GGA without a U, whose gap is usually far too narrow, and the response may then be several times too large. So the lines' areas, the permittivity and any longitudinal frequency are unsettled, and nothing that rests on them counts as a value.", "Only a few kinds of bond are examined in naming a mode's motion, so it may also stretch others.", "Scattering by magnons is left out.", "The remaining notes are on the crystal's structure and ground state.", "In our tests on five chlorides and bromides, the gap in r²SCAN with a U was up to 1.5 eV too narrow. We have tested no fluoride, whose gap may be several eV too narrow.", "r²SCAN+U can choose the wrong magnetic order, or give one to a crystal that really has none."], "caution": "Some of these results are doubtful; see the notes after them.", "values": {"lines_allowed_by_symmetry": 4, "strongest_line_cm-1": null, "strongest_line_percent_of_area": null, "strongest_line_efficiency_1e-9_per_cm_per_sr": null, "total_efficiency_1e-9_per_cm_per_sr": null, "lines": [{"frequency_cm-1": 160, "symmetry": "Eg", "area_percent_of_strongest": null, "kinetic_energy_and_motion": "F 100%"}, {"frequency_cm-1": 257, "symmetry": "A1g", "area_percent_of_strongest": null, "kinetic_energy_and_motion": "F 100%"}, {"frequency_cm-1": 326, "symmetry": "Eg", "area_percent_of_strongest": null, "kinetic_energy_and_motion": "F 100%"}, {"frequency_cm-1": 525, "symmetry": "Eg", "area_percent_of_strongest": null, "kinetic_energy_and_motion": "F 100%; stretches Cr–F"}], "optical_modes_by_where_symmetry_allows_them": {"Raman": "A1g + 3Eg", "infrared": "2A2u + 4Eu", "neither Raman nor infrared": "2A1u + 2A2g"}, "mean_electronic_permittivity_in_PBEsol": null}, "structure": {"cell": {"a": 4.916, "c": 13.296}, "sites": [["Cr", "6b", 0, 0, 0], ["F", "18e", 0.3685, 0, 0.25]], "relaxed_in": "r²SCAN+U (U = 1 eV on Cr)", "starting_structure": "a measured one from the Crystallography Open Database"}, "ground_state": {"method": "r²SCAN+U", "program": "dft", "energy_above_hull_meV_per_atom": 0, "magnetic_order": "antiferromagnetic"}, "notes_on_the_results": {"notes": ["By the unsettled areas, the line of largest area, at 326 cm⁻¹ and of symmetry Eg, has an efficiency of 104 × 10⁻⁹ per cm and steradian, and 84% of the area of all the lines. Together, they have 123 × 10⁻⁹ per cm and steradian.", "With a least direct gap of only 1.69 eV in PBEsol, the Raman strengths are rough, and in our test a gap of 1.2 eV gave ZnO the wrong strongest line. They grow fast as a gap narrows, so any error in the gap shows in them, and a laser of 2.33 eV that is near the real gap, or above it, gives other strengths, by resonance.", "A separate calculation of its harmonic spectrum, by frozen waves, found no imaginary mode at its own wavevectors.", "The remaining notes are on the crystal's structure and ground state.", "In rougher runs, whose k-points may differ, another magnetic order lies only 2.6 meV per Cr above the one that is given, and has a gap in r²SCAN+U that is about 0.5 eV narrower."]}, "run_times": {"this_property": ["r²SCAN+U finite-difference Γ-point phonons with their ground state (8 atoms, 100 k-points, spin-polarised): 29 s on 16 vCPUs (AMD EPYC).", "PBEsol single point, 3 runs (8 atoms, spin-polarised): from 5 s (100 k-points) to 9 s (432 k-points) on 4 vCPUs (AMD EPYC), summing to 19 s.", "PBEsol DFPT Raman tensors and χ⁽²⁾ with their ground state (8 atoms, 5×5×5 k-mesh, 6×6×6 k-mesh for the field's response in a reduced basis, spin-polarised): 4.3 min on 16 vCPUs (AMD EPYC).", "PBEsol single point with band energies, 2 runs (8 atoms, 432 k-points, spin-polarised): 12 s (bands at 77 k-points) and 15 s (bands at 147 k-points) on 4 vCPUs (AMD EPYC).", "Together these used 80 vCPU-minutes."]}}